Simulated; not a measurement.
{"formula": "YScPd2Al4", "space_group": "Amm2", "property": "electric field gradients and quadrupole couplings", "method": {"name": "r²SCAN", "program": "our DFT code", "known_error": "In our tests on 74 crystals, 83 quadrupole couplings of various elements lay typically 10% from the measured ones, and within 25% four times in five, though small ones can be far off."}, "notes": ["The gradients are for atoms at rest. Vzz is the tensor's principal value of largest size. A coupling is the size of eQVzz/h, for the isotope's tabulated quadrupole moment Q (Stone, IAEA, INDC(NDS)-0833, 2021). A site's number counts its element's sites in the structure's order."], "caution": "Some of these results are doubtful; see the notes after them.", "structure": {"cell": {"a": 6.828, "b": 4.251, "c": 9.979}, "sites": [["Y", "2a", 0, 0, 0], ["Sc", "2b", 0.5, 0, 0.1446], ["Pd", "2a", 0, 0, 0.2821], ["Pd", "2b", 0.5, 0, 0.865], ["Al", "4c", 0.2033, 0, 0.711], ["Al", "4c", 0.3061, 0, 0.4294]], "relaxed_in": "r²SCAN", "starting_structure": "a calculated one from the Open Quantum Materials Database"}, "values": {"sites": {"Y": {"Vzz_1e21_V_per_m2": 6.1, "asymmetry": 0.89}, "Sc": {"Vzz_1e21_V_per_m2": -2.51, "asymmetry": 0.72, "isotope": "45Sc", "quadrupole_coupling_size_MHz": 13.4, "highest_NQR_line_MHz": 2.71}, "Pd1": {"Vzz_1e21_V_per_m2": 3.56, "asymmetry": 0.6, "isotope": "105Pd", "quadrupole_coupling_size_MHz": 56.8, "highest_NQR_line_MHz": 16.1}, "Pd2": {"Vzz_1e21_V_per_m2": 3.9, "asymmetry": 0.25, "isotope": "105Pd", "quadrupole_coupling_size_MHz": 62.2, "highest_NQR_line_MHz": 18.4}, "Al1": {"Vzz_1e21_V_per_m2": 1.29, "asymmetry": 0.22, "Vzz_axis": "at 60° to its shortest bond (to Pd)", "isotope": "27Al", "quadrupole_coupling_size_MHz": 4.57, "highest_NQR_line_MHz": 1.36}, "Al2": {"Vzz_1e21_V_per_m2": 1.92, "asymmetry": 0.28, "Vzz_axis": "along c", "isotope": "27Al", "quadrupole_coupling_size_MHz": 6.82, "highest_NQR_line_MHz": 2.02}}}, "ground_state": {"method": "r²SCAN", "program": "our DFT code", "energy_above_hull_meV_per_atom": 10, "magnetic_order": "none"}, "notes_on_the_results": {"notes": ["By Löwdin's projections, Al1's p orbital along the axis of Vzz holds 0.74 electrons, and the two across it 0.83 each on average; Al2's p orbital along the axis of Vzz holds 0.74 electrons, and the two across it 0.84 each on average. These counts move charge from anions to cations, so they compare only between sites with like neighbours, and to about 0.03 electron. In our tests an imbalance of under 0.2 electron followed the gradient poorly.", "The gradient at Pd1 and Pd2 is what is left of large parts that cancel. In our repeats of gradients over 0.3 × 10²¹ V/m² that passed our other checks, our DFT code's and VASP's sizes differed by over a quarter at 3 of 36 sites of Pd and 12 of 55 of Pt.", "At Y, Sc, Pd1 and Pd2, a coarser mesh of k-points may change the gradient by up to a quarter, or by 0.04 × 10²¹ V/m² where it is small.", "Where the asymmetry is near 1, Vzz's sign and axis say little."]}, "run_times": {"this_property": ["Our DFT code, r²SCAN single point with electric field gradients, 2 runs (8 atoms): 17 s (1,344 k-points) and 29 s (2,880 k-points) on 16 vCPUs (AMD EPYC).", "Our DFT code, r²SCAN single point (8 atoms, 600 k-points): 33 s on 4 vCPUs (AMD EPYC).", "Together these used 14 vCPU-minutes."]}}